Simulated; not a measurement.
{"formula": "C13H9AgN4O3", "space_group": "Cc", "property": "band gap", "method": {"name": "HSE06, without phonons or spin–orbit coupling, but for the values that name the coupling", "program": "dft", "known_error": "In our tests on 80 compounds of Cu or Ag, HSE06 missed the measured gap by 0.35 eV on average, and was usually too narrow."}, "notes": ["Coordinates of k are in the reciprocal axes of the conventional cell."], "caution": "The crystal's structure or ground state is in some doubt; see the notes after the results.", "structure": {"cell": {"a": 13.882, "b": 12.588, "c": 6.883, "beta": 103.44}, "sites": [["Ag", "4a", 0.0007, 0.1819, 0.0146], ["C", "4a", 0.0655, 0.0633, 0.6009], ["C", "4a", 0.1273, 0.1512, 0.6168], ["C", "4a", 0.135, 0.4221, 0.9978], ["C", "4a", 0.1658, 0.4742, 0.519], ["C", "4a", 0.1972, 0.0526, 0.139], ["C", "4a", 0.1992, 0.3405, 0.0894], ["C", "4a", 0.2281, 0.1345, 0.6415], ["C", "4a", 0.2311, 0.1636, 0.1562], ["C", "4a", 0.2615, 0.4487, 0.6303], ["C", "4a", 0.264, 0.0312, 0.6521], ["C", "4a", 0.2963, 0.3667, 0.202], ["C", "4a", 0.327, 0.1898, 0.27], ["C", "4a", 0.326, 0.4735, 0.22], ["O", "4a", 0.4138, 0.2821, 0.868], ["O", "4a", 0.4452, 0.1247, 0.999], ["O", "4a", 0.4785, 0.1603, 0.7131], ["N", "4a", 0.0989, 0.0364, 0.1118], ["N", "4a", 0.1682, 0.2381, 0.0718], ["N", "4a", 0.3578, 0.2885, 0.2962], ["N", "4a", 0.4455, 0.1891, 0.8622], ["H", "4a", 0.0618, 0.4011, 0.9112], ["H", "4a", 0.0962, 0.2303, 0.6124], ["H", "4a", 0.1158, 0.4127, 0.4463], ["H", "4a", 0.2785, 0.2009, 0.6531], ["H", "4a", 0.286, 0.3669, 0.6475], ["H", "4a", 0.3422, 0.0162, 0.6669], ["H", "4a", 0.376, 0.1285, 0.3475], ["H", "4a", 0.3995, 0.493, 0.3075], ["H", "4a", 0.4863, 0.4258, 0.0788]], "relaxed_in": "r²SCAN+rVV10", "starting_structure": "a measured one from the Crystallography Open Database"}, "values": {"band_gap_eV": 2.67, "gap_type": "indirect", "valence_top_at": "zone-boundary point k = (1, 0, 0)", "conduction_bottom_at": "Γ", "least_direct_gap_eV": 2.73, "least_direct_gap_at": "zone-boundary point k = (1, 0, 0)", "band_gap_with_spin_orbit_eV": 2.66}, "ground_state": {"method": "r²SCAN+rVV10", "program": "dft", "energy_above_hull_meV_per_atom": 376, "band_gap_eV": 1.55, "magnetic_order": "none"}, "notes_on_the_results": {"notes": ["The gap with spin–orbit coupling is HSE06's, less the 0.01 eV that the coupling takes from the gap in r²SCAN on this structure.", "The remaining notes are on the crystal's structure and ground state.", "The crystal's relaxation moved far from the starting structure.", "Its volume ends 9% smaller than in the measured structure from which it began. The calculation leaves out thermal and zero-point expansion."]}, "run_times": {"this_property": ["HSE06 single point with band energies (60 atoms, 24 k-points, bands at 4 k-points): 54 s on 32 vCPUs (AMD EPYC).", "r²SCAN single point, 2 runs (60 atoms): 14 s (24 k-points) and 35 s (75 k-points) on 16 vCPUs (AMD EPYC).", "r²SCAN single point with band energies, 2 runs (60 atoms, 24 k-points): 22 s (bands at 58 k-points) and 30 s (bands at 32 k-points) on 16 vCPUs (AMD EPYC).", "r²SCAN+SOC single point with band energies (60 atoms, 24 k-points, with a search for the band edges over many further k-points): 2.2 min on 16 vCPUs (AMD EPYC).", "Together these used 92 vCPU-minutes.", "Of these, the runs added for a study of the band edges with spin–orbit coupling (methods run: r²SCAN, r²SCAN+SOC) used 63 vCPU-minutes.", "A calculation may also rest on runs that weren't added for it."]}}